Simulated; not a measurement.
{"formula": "Ta6GaSb", "space_group": "Pm-3", "property": "orbital make-up of the electronic states", "method": {"name": "r²SCAN, with Löwdin's projections of the states", "program": "our DFT code", "known_error": "In our tests on 61 crystals, our DFT code and VASP agreed within 0.05 eV on a centre and 1 point on a share nine times in ten, but another choice of orbitals often changes a share by 10 to 60% of itself, and typically moves a centre by 0.1 eV, or by 0.3 for an early metal's d and 0.7 for a metal's p."}, "notes": ["Our DFT code projects the states on free atoms' orbitals, made orthogonal by Löwdin's method, and our own script averages over energy, so counts and shares are approximate.", "A shell's centre is the mean energy of the middle 80% of its filled states, over all its element's atoms, and its marks are the means around their 10% and 90% points. Its count includes its share of the bonds, so a formally empty shell has one too.", "Energies are from the Fermi level, and states are counted down to −17 eV. A shell may have gaps between its marks, so its centre is a mean and needn't be a level. Weight in a distant band can pull a mark far out, and the centre too.", "Densities of states are of both spins, and are converged to about 5%, except beside narrow peaks and in dips. Those at the Fermi level are averaged over about 0.1 eV, so beside a steep edge they take in its tail.", "The rest of the states lies in shells that aren't named, such as most elements' outer s, or in no orbital, as between the atoms. Most metals' empty p shells aren't projected on, so their neighbours' counts and shares take in part of that weight.", "These states are calculated without spin–orbit coupling, which would split Sb 5p and Ta 5d."], "structure": {"cell": {"a": 5.223}, "sites": [["Ta", "6f", 0.2487, 0, 0.5], ["Ga", "1a", 0, 0, 0], ["Sb", "1b", 0.5, 0.5, 0.5]], "relaxed_in": "r²SCAN", "starting_structure": "a calculated one, made by putting other elements into a structure from the Materials Project or the Crystallography Open Database and relaxing it with the learned potential PET-OMat"}, "values": {"filled_shells": {"Ta 5d": {"electrons_per_atom": 4.1, "centre_eV": -1.96, "lower_mark_eV": -4.9, "upper_mark_eV": -0.3}, "Ga 4s": {"electrons_per_atom": 1.1, "centre_eV": -7.23, "lower_mark_eV": -8.1, "upper_mark_eV": -4.0}, "Ga 4p": {"electrons_per_atom": 2.6, "centre_eV": -2.84, "lower_mark_eV": -5.5, "upper_mark_eV": -0.7}, "Sb 5s": {"electrons_per_atom": 1.4, "centre_eV": -11.03, "lower_mark_eV": -11.5, "upper_mark_eV": -6.7}, "Sb 5p": {"electrons_per_atom": 3.4, "centre_eV": -4.64, "lower_mark_eV": -6.2, "upper_mark_eV": -1.7}}, "states_at_the_fermi_level_per_eV_per_atom": 1.27, "mean_states_per_eV_per_atom_in_ranges_from_the_fermi_level": {"−1.5 to 0 eV": 0.96, "−0.3 to 0 eV": 1.31, "0 to 0.3 eV": 0.72, "0 to 1.5 eV": 0.41}, "shares_at_the_fermi_level_percent": {"Ta 5d": 85, "Ga 4p": 3, "Sb 5p": 2, "the rest": 10}, "states_at_the_fermi_level_per_eV_per_atom_of_its_element": {"Ta 5d": 1.44, "Ga 4s": 0.029, "Ga 4p": 0.31, "Sb 5s": 0.025, "Sb 5p": 0.17}}, "ground_state": {"method": "r²SCAN", "program": "our DFT code", "energy_above_hull_meV_per_atom": 76, "magnetic_order": "none"}, "notes_on_the_results": {"notes": ["Within 1.5 eV of the Fermi level the density of states, per eV and atom and averaged over about 0.1 eV, is highest (1.35) at −0.05 eV. It stays above half of that from −0.93 to +0.13 eV. Within 1.5 eV of the Fermi level it is lowest (0.21) at +0.55 eV."]}, "run_times": {"this_property": ["Our DFT code, r²SCAN single point with density of states (8 atoms, 7×7×7 k-mesh, 13×13×13 k-mesh for the density of states): 59 s on 4 vCPUs (Intel Xeon)."]}}